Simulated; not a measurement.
{"formula": "Sr8RhPt2", "space_group": "C2/m", "property": "Bader charges", "method": {"name": "r²SCAN, with Bader's analysis of the density", "program": "our DFT code", "known_error": "In our tests on over 100 crystals, our DFT code's and VASP's mean charges of an element differed by 0.01 e in the median, and by about 0.3 e at most, in perchlorates, where our DFT code's match a calculation with all the electrons."}, "notes": ["Sites are numbered by element in the order of the structure's list, and are given only where an element's atoms differ by 0.05 e or more.", "A Bader charge is not an oxidation state: in a salt it's usually smaller, and in an alloy it also counts how the atoms share the space.", "Our own script averages the atoms' charges, and gives any maximum of the density on a bond between two like atoms of a non-metal or metalloid to those atoms.", "Electrons between the atoms, as in an electride, count as an atom's unless the density has a maximum there.", "The values leave out spin–orbit coupling."], "structure": {"cell": {"a": 13.041, "b": 9.478, "c": 7.292, "beta": 107.88}, "sites": [["Sr", "4i", 0.1373, 0, 0.7533], ["Sr", "4i", 0.4265, 0, 0.2401], ["Sr", "8j", 0.1472, 0.2027, 0.2602], ["Rh", "2a", 0, 0, 0], ["Pt", "4i", 0.3162, 0, 0.5543]], "relaxed_in": "r²SCAN", "starting_structure": "a calculated one from the Alexandria database"}, "values": {"mean_charges_e": {"Sr": 0.99, "Rh": -2.9, "Pt": -2.51}, "charges_of_unlike_sites_e": {"Sr1": 0.8, "Sr2": 1.01, "Sr3": 1.08}, "mean_basin_volumes_Å3": {"Sr": 31.5, "Rh": 64.0, "Pt": 56.6}}, "ground_state": {"method": "r²SCAN", "program": "our DFT code", "energy_above_hull_meV_per_atom": 19, "magnetic_order": "none"}, "run_times": {"this_property": ["Our DFT code, r²SCAN single point with Bader charges (11 atoms, 196 k-points): 20 s on 16 vCPUs (AMD EPYC)."]}}